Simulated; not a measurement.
{"formula": "TlCeMnS3", "space_group": "Pnma", "property": "orbital make-up of the electronic states", "method": {"name": "r²SCAN, with Löwdin's projections of the states", "program": "our DFT code", "known_error": "In our tests on 61 crystals, our DFT code and VASP agreed within 0.05 eV on a centre and 1 point on a share nine times in ten, but another choice of orbitals often changes a share by 10 to 60% of itself, and typically moves a centre by 0.1 eV, or by 0.3 for an early metal's d and 0.7 for a metal's p."}, "notes": ["Our DFT code projects the states on free atoms' orbitals, made orthogonal by Löwdin's method, and our own script averages over energy, so counts and shares are approximate.", "A shell's centre is the mean energy of the middle 80% of its filled states, over all its element's atoms, and its marks are the means around their 10% and 90% points. Its count includes its share of the bonds, so a formally empty shell has one too.", "Energies are from the valence-band top, and states are counted down to −12 eV, or −17 for Tl 6s, Tl 6p, Ce 5d and S 3p. A shell may have gaps between its marks, so its centre is a mean and needn't be a level. Weight in a distant band can pull a mark far out, and the centre too.", "The shares of the highest filled and the lowest empty state are means over any states that are degenerate with them. Those within 0.3 eV can differ, since a flatter band nearby can outweigh that state.", "The rest of the states lies in shells that aren't named, such as most elements' outer s, or in no orbital, as between the atoms. Most metals' empty p shells aren't projected on, so their neighbours' counts and shares take in part of that weight.", "The d shell of Ce is wide enough to take in part of the neighbours' states, so its weight in the filled states can be too high.", "These states are calculated without spin–orbit coupling, which would split Ce 4f and Tl 6p.", "The remaining notes are on the crystal's structure and ground state.", "r²SCAN leaves the 4f electron of trivalent Ce at the Fermi level, which can make an insulator a metal. A partly filled 4f shell has several states in r²SCAN, and a calculation can end in one that is up to 0.1 eV per atom above the lowest.", "r²SCAN can choose the wrong magnetic order, or give one to a crystal that really has none."], "caution": "The crystal's structure or ground state is in some doubt; see the notes after the results.", "values": {"filled_shells": {"Tl 6s": {"electrons_per_atom": 1.9, "centre_eV": -5.18, "lower_mark_eV": -6.5, "upper_mark_eV": -2.0}, "Tl 6p": {"electrons_per_atom": 0.9, "centre_eV": null, "lower_mark_eV": null, "upper_mark_eV": -2.0}, "Ce 5d": {"electrons_per_atom": 1.7, "centre_eV": null, "lower_mark_eV": null, "upper_mark_eV": -2.1}, "Ce 4f": {"electrons_per_atom": 1.2, "centre_eV": -0.27, "lower_mark_eV": -2.3, "upper_mark_eV": 0.0}, "Mn 3d": {"electrons_per_atom": 5.3, "centre_eV": -3.34, "lower_mark_eV": -4.7, "upper_mark_eV": -1.5}, "S 3p": {"electrons_per_atom": 4.8, "centre_eV": -3.25, "lower_mark_eV": -5.1, "upper_mark_eV": -1.6}}, "shares_within_0.3_eV_of_the_valence_band_top_percent": {"Ce 4f": 96, "S 3p": 2, "Mn 3d": 1, "the rest": 1}, "shares_within_0.3_eV_of_the_conduction_band_bottom_percent": {"Ce 4f": 82, "Mn 3d": 6, "Ce 5d": 5, "Tl 6p": 2, "S 3p": 2, "the rest": 2}, "shares_of_the_highest_filled_state_percent": {"Ce 4f": 97, "S 3p": 2, "Mn 3d": 1}, "shares_of_the_lowest_empty_state_percent": {"Ce 4f": 75, "Mn 3d": 8, "Ce 5d": 8, "Tl 6p": 3, "S 3p": 1, "the rest": 3}}, "structure": {"cell": {"a": 11.456, "b": 4.272, "c": 12.031}, "sites": [["Tl", "4c", 0.1615, 0.25, 0.0107], ["Ce", "4c", 0.0135, 0.25, 0.671], ["Mn", "4c", 0.2478, 0.25, 0.2965], ["S", "4c", 0.1095, 0.25, 0.4436], ["S", "4c", 0.2798, 0.25, 0.7075], ["S", "4c", 0.4515, 0.25, 0.3275]], "relaxed_in": "r²SCAN", "starting_structure": "a calculated one from the Open Quantum Materials Database"}, "ground_state": {"method": "r²SCAN", "program": "our DFT code", "energy_above_hull_meV_per_atom": 10, "magnetic_order": "antiferromagnetic"}, "notes_on_the_results": {"notes": ["Part of Tl 6p lies far down, among the s bands, which pull its lower mark down to −13.1 eV, and can pull its centre too, which comes out at −5.13 eV, so neither is given as a value.", "Part of Ce 5d lies far down, among the s bands, which pull its lower mark down to −12.7 eV, and can pull its centre too, which comes out at −4.50 eV, so neither is given as a value.", "The remaining notes are on the crystal's structure and ground state.", "Beside the open 4f shell of trivalent Ce, the gap in r²SCAN usually opens at the 4f levels, and one of this size was typically a third of HSE06's in our tests."]}, "run_times": {"this_property": ["Our DFT code, r²SCAN single point with density of states (48 atoms, 36 k-points, 175-point k-mesh for the density of states, spin-polarised): 15 min on 16 vCPUs (Intel Xeon)."]}}